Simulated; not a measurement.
{"formula": "KScPuCl6", "space_group": "P-31c", "property": "magnetic ground state among collinear orders", "method": {"name": "r²SCAN+rVV10", "program": "dft", "known_error": "On compounds of Ce, Yb and the actinides in our tests, it told rightly whether a magnet has a net moment or is an antiferromagnet in 29 of 41, and gave moments to 30 of 43 that have no magnetic order."}, "notes": ["The moments are spins alone, and a site's is that within a sphere whose radius is about 0.4 of its atom's shortest bond.", "The values with spin–orbit coupling rest on a further run, with no atom moved and the spins started along c. All the others leave it out. A small change in an actinide's spin doesn't show that the coupling matters little.", "A partly filled 5f shell has several states in r²SCAN, and a calculation can end in one that is up to 0.1 eV per atom above the lowest, with another gap and another ranking of the magnetic orders.", "The moments on plutonium are the spins alone, without the orbital moment, which opposes the spin and is usually as large or larger. The real moments on plutonium, and their order, may be quite different, or they may vanish. With five 5f electrons plutonium's real moment is about 1 μB at most, and with six it is zero, so a larger spin here doesn't mean a larger real moment.", "r²SCAN puts the filled 5f levels of plutonium too high and the empty ones too low, so the real gap may be much wider than r²SCAN's, as it was by 1.5 to 2 eV in our tests of three dioxides.", "The ground state's two gaps alone don't show whether spin–orbit coupling has inverted the bands.", "With spin–orbit coupling a gap in r²SCAN+rVV10 is usually too narrow, unless the bands are inverted, so it needn't be nearer the real one than the gap without."], "caution": "Some of these results are doubtful; see the notes after them.", "values": {"magnetic_order": "ferromagnetic", "kind_of_order_is_decided_in_this_method": false, "net_moment_μB_per_formula_unit": 6.0, "magnetisation_T": 0.26, "site_moments_μB": {"Sc": 0.2, "Pu": 5.25}, "with_spin_orbit": {"sizes_of_spin_moments_μB": {"Sc": 0.24, "Pu": 5.05}, "net_spin_moment_μB_per_formula_unit": 5.86}, "without_it_on_the_same_k_points": {"sizes_of_spin_moments_μB": {"Sc": 0.2, "Pu": 5.25}, "net_spin_moment_μB_per_formula_unit": 6.0}, "list_of_orders": [{"order": "parallel spins", "energy_meV_per_magnetic_atom": 0}, {"order": "spins opposed in none of the Pu–Pu pairs at 6.97 Å and half at 7.53 Å", "energy_meV_per_magnetic_atom": 0.2}, {"order": "spins opposed in none of the Pu–Pu pairs at 6.97 Å and all at 7.53 Å", "energy_meV_per_magnetic_atom": 0.3}, {"order": "spins opposed in 2/3 of the Pu–Pu pairs at 6.97 Å and 1/3 at 7.53 Å", "energy_meV_per_magnetic_atom": 7.9}]}, "structure": {"cell": {"a": 6.97, "c": 12.732}, "sites": [["K", "2b", 0, 0, 0], ["Sc", "2c", "1/3", "2/3", 0.25], ["Pu", "2d", "2/3", "1/3", 0.25], ["Cl", "12i", 0.0316, 0.3803, 0.135]], "relaxed_in": "r²SCAN+rVV10", "starting_structure": "a calculated one from the Alexandria database"}, "ground_state": {"method": "r²SCAN+rVV10", "program": "dft", "energy_above_hull_meV_per_atom": 41}, "notes_on_the_results": {"notes": ["By their coarse meshes of k-points, the list's energies can be several meV off.", "The magnetic order is undecided, since the lowest states are too close to rank with confidence. One of them has opposed spins and no net moment, and the values are for another.", "This is the lowest state found from 11 collinear starts. The list's distances and energies, per Pu, are from rougher runs with fewer k-points, on the structure relaxed from parallel spins. The list leaves out further states, from +7.9 up."]}}